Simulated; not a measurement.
{"formula": "MnHf3N4", "space_group": "I4/mmm", "property": "band gap", "method": {"name": "HSE06, without phonons or spin–orbit coupling", "program": "dft", "known_error": "In our tests HSE06 left no gap in two magnets that are measured to have one of about 1 eV or more."}, "notes": ["The calculation keeps the crystal's symmetry, so it could miss a gap that needs orbitals or charges to order, or atoms to pair.", "The remaining notes are on the crystal's structure and ground state.", "r²SCAN can give a metal moments that are too large, or that the real one lacks, and can choose the wrong order."], "values": {"band_gap_eV": 0.0}, "structure": {"cell": {"a": 4.488, "c": 9.054}, "sites": [["Mn", "2a", 0, 0, 0], ["Hf", "2b", 0, 0, 0.5], ["Hf", "4d", 0, 0.5, 0.25], ["N", "4c", 0, 0.5, 0], ["N", "4e", 0, 0, 0.2534]], "relaxed_in": "r²SCAN", "starting_structure": "a calculated one from the Alexandria database"}, "ground_state": {"method": "r²SCAN", "program": "dft", "energy_above_hull_meV_per_atom": 19, "band_gap_eV": 0.0, "band_gap_with_spin_orbit_eV": 0.0, "magnetic_order": "antiferromagnetic"}, "run_times": {"this_property": ["HSE06 single point with band energies, 2 runs (16 atoms, 105 k-points, bands at 8 k-points, spin-polarised): 1.7 to 2.0 min each on 16 vCPUs (AMD EPYC).", "PBEsol+U single point, 2 runs (16 atoms, 3×3×3 k-mesh, spin-polarised): 10 to 11 s each on 4 vCPUs (AMD EPYC).", "PBEsol+U search for the lowest filling of the orbitals (16 atoms, 3×3×3 k-mesh, spin-polarised, light settings): 9 s on 4 vCPUs (AMD EPYC).", "Together these used 61 vCPU-minutes."]}}